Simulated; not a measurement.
{"formula": "FeIr5", "space_group": "P2/m", "property": "altermagnetism and spin splitting", "method": {"name": "r²SCAN", "program": "dft", "known_error": "Its classing of a given order agreed with a second analysis for all 137 antiferromagnets in our tests, so it is as sure as the calculated order and structure."}, "notes": ["The values leave out spin–orbit coupling.", "The remaining notes are on the crystal's structure and ground state.", "r²SCAN puts the magnetic metals Cr, Fe and Co too low in energy beside many of their compounds, so one that has been made can seem unstable, most of all where that element is among its competing phases.", "r²SCAN can give a metal moments that are too large, or that the real one lacks, and can choose the wrong order."], "structure": {"cell": {"a": 4.665, "b": 2.71, "c": 6.617, "beta": 90.54}, "sites": [["Fe", "1a", 0, 0, 0], ["Ir", "1e", 0.5, 0.5, 0], ["Ir", "2m", 0.3353, 0, 0.6701], ["Ir", "2n", 0.1638, 0.5, 0.3287]], "relaxed_in": "r²SCAN", "starting_structure": "a calculated one from the Alexandria database"}, "values": {"is_altermagnet": false, "largest_spin_moment_within_a_sphere_μB": 3.24}, "ground_state": {"method": "r²SCAN", "program": "dft", "energy_above_hull_meV_per_atom": 17, "magnetic_order": "antiferromagnetic"}, "notes_on_the_results": {"notes": ["In the calculated order, spins are parallel out to 2.71 Å, and opposed in all of the Fe–Fe pairs at 4.66 Å and in all at 5.39 Å. The real crystal's pattern can be another.", "It isn't an altermagnet, since a translation takes one spin's atoms to the other's, which makes the two spins' bands the same at every k-point. None of the orders that were searched is one."]}}